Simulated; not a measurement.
{"material": "amorphous La₀.₇B₀.₃O₁.₀₉N₀.₂₇ on 4H-SiC", "family": "amorphous insulators on GaN and silicon carbide", "design": {"channel": "4H-SiC", "host": "La", "guest": "B", "share": 0.3, "nitrogen": 0.2}, "what": "one cell of amorphous La₀.₇B₀.₃O₁.₀₉N₀.₂₇", "formula": "La31B13N12O48", "method": "Quenched from the melt with the learned potential PET-MAD, which also gave the vibrations, and relaxed with its cell in r²SCAN (our DFT code). The gap with vibrations is from one snapshot, so its difference from the gap at rest is noisy. A gap is at Γ. It passes over one filled level for every 20 anions, and up to as many empty ones that are spread over fewer than ten atoms. The optical permittivity is from r²SCAN in VASP.", "check_against_measurements": {"summary": "Barriers for holes were compared with 18 photoemission values from three groups, mostly of simple oxides on GaN. A change of insulator within one group's values was 0.63 eV off, against 1.03 eV for predicting no change, but among the metal oxides alone it was hardly better than predicting no change. Barriers for electrons failed the same check (1.6 eV off, no better than no change), and oxynitrides, the interface's own dipole and the other properties are unchecked.", "properties": {"barrier for holes": {"bar": "missed, with an error in a change of 0.63 eV, where 0.5 was allowed and predicting no change gives 1.03", "least_change_taken_as_resolved": "0.65 eV"}}, "failed": {"barrier for electrons": "an error in a change of 1.63 eV, against a bar of 0.50 and 1.60 for predicting no change"}}, "known_limit": "Against 12 measured cases on GaN and SiC, ten of this method's conduction edges were within about 0.8 eV, as often high as low. MgO's was about 3 eV too low, and that of an oxide of Al and Ti 1.5 eV too high. So a change in the barrier for electrons between insulators was no better than predicting none.", "caveats": ["By our own rule, a cell is partly crystallised if its cations' strongest Bragg peak is over half a perfect crystal's. Glassy ones have 0.15 to 0.4 of it, and some lie between.", "The hybrid's gaps of these glasses can miss those of real films by about 2 eV either way. Silica's is 9.9 eV against a measured 8.9 (Afanas'ev and Stesmans, 2000), and MgO's barriers on GaN are 2.3 eV for holes and 0.1 for electrons, against a measured 1.2 and 2.8 (Supardan and colleagues, 2019)."], "quench_ps": 14.1, "partly_crystallised": false, "density_g_cm3": 5.542, "optical_permittivity_zz": 4.176, "gap_ev": {"r2scan": 3.209, "hse06": 4.114, "dielectric_dependent_pbe0": 4.766, "dielectric_dependent_pbe0_with_vibrations": 4.732}, "cations": {"B": {"anions_around": 2.692, "median_bond_angstrom": 1.385}, "La": {"anions_around": 6.839, "median_bond_angstrom": 2.523}}, "largest_force_left_ev_angstrom": 0.045, "structure_from_learned_potential": {"lattice_angstrom": [[11.728, 0.0, 0.0], [0.0, 11.728, 0.0], [0.0, 0.0, 11.728]], "sites_fractional": [["B", 0.654, 0.8309, 0.6038], ["B", 0.6751, 0.4674, 0.6958], ["O", 0.3226, 0.4082, 0.3378], ["La", 0.5182, 0.6677, 0.8178], ["O", 0.6674, 0.5638, 0.2394], ["O", 0.4999, 0.0438, 0.6344], ["N", 0.5889, 0.152, 0.4758], ["La", 0.1669, 0.0686, 0.1361], ["O", 0.3597, 0.6045, 0.7114], ["La", 0.9498, 0.5659, 0.4035], ["B", 0.7735, 0.1482, 0.3197], ["O", 0.7318, 0.9344, 0.1681], ["La", 0.401, 0.8486, 0.5887], ["La", 0.9576, 0.5993, 0.9798], ["B", 0.0877, 0.7294, 0.1857], ["B", 0.8665, 0.7907, 0.4246], ["O", 0.8767, 0.3761, 0.3944], ["O", 0.31, 0.9301, 0.1562], ["O", 0.4173, 0.0628, 0.9086], ["N", 0.8259, 0.7473, 0.3278], ["O", 0.7822, 0.9622, 0.8994], ["B", 0.0116, 0.1258, 0.6838], ["La", 0.0344, 0.2789, 0.9735], ["O", 0.6311, 0.8281, 0.9322], ["La", 0.8037, 0.4203, 0.1914], ["O", 0.6959, 0.5568, 0.7695], ["N", 0.9202, 0.8292, 0.5178], ["La", 0.3832, 0.1416, 0.49], ["La", 0.2525, 0.1098, 0.7932], ["O", 0.8242, 0.7718, 0.9575], ["O", 0.262, 0.0299, 0.6021], ["O", 0.1315, 0.6948, 0.2814], ["O", 0.9955, 0.5725, 0.601], ["O", 0.5363, 0.1446, 0.1859], ["La", 0.2911, 0.4451, 0.8758], ["O", 0.3423, 0.635, 0.1539], ["La", 0.9682, 0.3686, 0.6717], ["La", 0.9992, 0.9117, 0.9092], ["O", 0.4051, 0.2976, 0.6763], ["O", 0.7753, 0.5304, 0.0234], ["N", 0.9851, 0.17, 0.5723], ["N", 0.1839, 0.9798, 0.9278], ["La", 0.4006, 0.5019, 0.5432], ["La", 0.8433, 0.6807, 0.6758], ["O", 0.766, 0.3931, 0.6755], ["O", 0.4064, 0.9551, 0.4071], ["O", 0.4201, 0.6778, 0.4502], ["La", 0.4821, 0.4826, 0.2171], ["La", 0.7721, 0.0984, 0.0554], ["O", 0.7263, 0.8699, 0.6865], ["O", 0.6819, 0.1259, 0.6649], ["O", 0.2451, 0.2573, 0.9224], ["La", 0.1062, 0.9492, 0.5167], ["La", 0.9268, 0.919, 0.2291], ["O", 0.6489, 0.8808, 0.4977], ["La", 0.0175, 0.2221, 0.3723], ["La", 0.3396, 0.7923, 0.2957], ["O", 0.2089, 0.79, 0.5611], ["N", 0.7134, 0.2272, 0.264], ["O", 0.088, 0.0186, 0.3224], ["La", 0.176, 0.4674, 0.1731], ["O", 0.2277, 0.2351, 0.3935], ["N", 0.0414, 0.7737, 0.094], ["B", 0.6097, 0.2332, 0.1981], ["O", 0.0025, 0.0077, 0.7028], ["O", 0.6382, 0.1829, 0.9306], ["O", 0.0085, 0.712, 0.8079], ["O", 0.3587, 0.4105, 0.0694], ["O", 0.5955, 0.3333, 0.136], ["B", 0.3955, 0.6347, 0.0484], ["La", 0.3393, 0.8771, 0.9686], ["La", 0.4523, 0.2327, 0.0055], ["La", 0.156, 0.6561, 0.6899], ["O", 0.0439, 0.1956, 0.7754], ["N", 0.5652, 0.4302, 0.6571], ["O", 0.8433, 0.2879, 0.0405], ["La", 0.8232, 0.0188, 0.5718], ["N", 0.8427, 0.075, 0.3671], ["O", 0.59, 0.7346, 0.6237], ["O", 0.5435, 0.7912, 0.2601], ["O", 0.4936, 0.373, 0.847], ["O", 0.9284, 0.4128, 0.8552], ["La", 0.6293, 0.6642, 0.4146], ["B", 0.235, 0.3503, 0.3861], ["B", 0.1608, 0.4303, 0.5442], ["La", 0.7286, 0.3767, 0.9049], ["N", 0.1858, 0.438, 0.6529], ["O", 0.4373, 0.8467, 0.7854], ["O", 0.1046, 0.2758, 0.1712], ["O", 0.978, 0.5177, 0.1876], ["N", 0.9722, 0.0431, 0.0728], ["O", 0.3376, 0.6521, 0.9478], ["B", 0.7466, 0.8528, 0.9263], ["B", 0.4896, 0.3591, 0.7276], ["N", 0.136, 0.4194, 0.4312], ["O", 0.7781, 0.5819, 0.5138], ["B", 0.5914, 0.109, 0.589], ["La", 0.5921, 0.9768, 0.3172], ["La", 0.588, 0.0105, 0.817], ["La", 0.6829, 0.7232, 0.122], ["O", 0.5129, 0.6234, 0.0426], ["La", 0.6843, 0.3407, 0.4865], ["O", 0.5505, 0.46, 0.4139], ["O", 0.124, 0.4724, 0.9827]]}, "structure_after_r2scan": {"lattice_angstrom": [[12.127, -0.142, 0.327], [-0.142, 11.366, 0.09], [0.327, 0.09, 11.713]], "sites_fractional": [["B", 0.6466, 0.8241, 0.6036], ["B", 0.6801, 0.4726, 0.701], ["O", 0.3426, 0.3675, 0.3778], ["La", 0.5208, 0.6645, 0.8216], ["O", 0.6614, 0.5621, 0.2424], ["O", 0.4891, 0.0474, 0.6372], ["N", 0.5753, 0.1567, 0.4697], ["La", 0.166, 0.073, 0.1255], ["O", 0.3496, 0.6084, 0.7201], ["La", 0.9462, 0.571, 0.3966], ["B", 0.7722, 0.1478, 0.3154], ["O", 0.7335, 0.9389, 0.1652], ["La", 0.395, 0.8465, 0.5979], ["La", 0.9637, 0.6048, 0.9815], ["B", 0.0935, 0.7378, 0.1795], ["B", 0.864, 0.7924, 0.4198], ["O", 0.8689, 0.3782, 0.3931], ["O", 0.2993, 0.9289, 0.1585], ["O", 0.4193, 0.0659, 0.914], ["N", 0.8247, 0.7483, 0.3247], ["O", 0.7859, 0.9725, 0.877], ["B", 0.0136, 0.1202, 0.6787], ["La", 0.0302, 0.2788, 0.972], ["O", 0.6431, 0.8278, 0.9262], ["La", 0.7983, 0.4229, 0.1955], ["O", 0.6993, 0.566, 0.7727], ["N", 0.9208, 0.8291, 0.508], ["La", 0.3806, 0.1394, 0.4711], ["La", 0.2674, 0.1196, 0.7906], ["O", 0.8319, 0.7851, 0.9542], ["O", 0.2592, 0.0342, 0.5999], ["O", 0.1326, 0.6941, 0.2717], ["O", 0.9954, 0.5675, 0.5905], ["O", 0.5251, 0.1474, 0.1983], ["La", 0.2953, 0.4462, 0.8868], ["O", 0.3505, 0.6272, 0.1683], ["La", 0.9685, 0.3667, 0.6676], ["La", 0.0056, 0.9215, 0.8984], ["O", 0.4001, 0.3239, 0.7275], ["O", 0.7808, 0.5424, 0.0288], ["N", 0.9832, 0.1687, 0.5707], ["N", 0.1888, 0.9791, 0.9185], ["La", 0.4034, 0.4891, 0.5584], ["La", 0.8518, 0.6818, 0.6752], ["O", 0.7672, 0.3962, 0.682], ["O", 0.4098, 0.9505, 0.41], ["O", 0.4173, 0.6637, 0.4494], ["La", 0.4802, 0.4748, 0.2355], ["La", 0.7739, 0.0997, 0.0431], ["O", 0.7188, 0.8539, 0.6848], ["O", 0.673, 0.1254, 0.6464], ["O", 0.2347, 0.2524, 0.9345], ["La", 0.1108, 0.9542, 0.5064], ["La", 0.9232, 0.9229, 0.2211], ["O", 0.6517, 0.8817, 0.4991], ["La", 0.0097, 0.2216, 0.362], ["La", 0.3437, 0.7874, 0.3043], ["O", 0.2119, 0.7901, 0.5436], ["N", 0.7103, 0.2143, 0.2521], ["O", 0.0726, 0.0175, 0.3105], ["La", 0.1712, 0.4685, 0.174], ["O", 0.2136, 0.2066, 0.3796], ["N", 0.0486, 0.7837, 0.0901], ["B", 0.6069, 0.2312, 0.2003], ["O", 0.0042, 0.9969, 0.6916], ["O", 0.6368, 0.1874, 0.9295], ["O", 0.0153, 0.7115, 0.8002], ["O", 0.3527, 0.3992, 0.0893], ["O", 0.598, 0.3361, 0.1392], ["B", 0.405, 0.6283, 0.0612], ["La", 0.3294, 0.872, 0.9717], ["La", 0.457, 0.234, 0.0143], ["La", 0.1545, 0.6482, 0.6756], ["O", 0.0455, 0.1873, 0.7713], ["N", 0.5715, 0.4347, 0.6706], ["O", 0.8417, 0.2944, 0.0402], ["La", 0.8246, 0.0138, 0.5756], ["N", 0.8362, 0.0795, 0.3718], ["O", 0.5711, 0.7328, 0.6213], ["O", 0.5449, 0.791, 0.263], ["O", 0.5062, 0.4052, 0.8733], ["O", 0.9327, 0.4214, 0.8512], ["La", 0.6292, 0.6611, 0.418], ["B", 0.2367, 0.3236, 0.3847], ["B", 0.1622, 0.4267, 0.5179], ["La", 0.7324, 0.3891, 0.9107], ["N", 0.1875, 0.4344, 0.625], ["O", 0.4435, 0.8477, 0.794], ["O", 0.0952, 0.277, 0.1704], ["O", 0.9738, 0.5189, 0.1866], ["N", 0.9715, 0.0565, 0.0577], ["O", 0.3495, 0.6445, 0.963], ["B", 0.7546, 0.8599, 0.9155], ["B", 0.4964, 0.381, 0.757], ["N", 0.1419, 0.4075, 0.4061], ["O", 0.7763, 0.5893, 0.52], ["B", 0.5795, 0.1089, 0.5814], ["La", 0.5984, 0.9782, 0.3202], ["La", 0.5851, 0.0122, 0.8155], ["La", 0.6811, 0.7249, 0.1171], ["O", 0.5178, 0.6204, 0.0508], ["La", 0.685, 0.334, 0.498], ["O", 0.5563, 0.4516, 0.4242], ["O", 0.1257, 0.48, 0.9834]]}, "run_times": ["r²SCAN and HSE06 on the channel's crystal in our DFT code (8 atoms): 8 s on 16 vCPUs (Intel Xeon).", "melt, quench and vibrations of the glass with PET-MAD, 6 runs (104 atoms): 1,012 to 1,452 s each on 4 vCPUs (Intel Xeon).", "r²SCAN relaxation of the glass in our DFT code, 6 runs (104 atoms): 184 to 1,135 s each on 16 vCPUs (AMD EPYC, Intel Xeon).", "levels of the glass in our DFT code, once with HSE06 and twice with dielectric-dependent PBE0, 6 runs (104 atoms): 271 to 829 s each on 16 vCPUs (AMD EPYC, Intel Xeon).", "melt and quench of the insulator on the channel with PET-MAD, 10 runs (274 atoms): 1,111 to 4,411 s each on 16 vCPUs (AMD EPYC).", "r²SCAN relaxation of the stack in our DFT code, 10 runs (370 atoms): 212 to 639 s each on 16 vCPUs (AMD EPYC, Intel Xeon)."]}